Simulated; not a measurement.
{"formula": "ScRhInAl4", "space_group": "P4/mmm", "property": "relaxed structure and formation energy", "method": {"name": "r²SCAN", "program": "dft", "known_error": "On alloys and other crystals with few anions or none in our tests, it missed measured formation enthalpies by 0.05 eV per atom and volumes by 1.5% on average. Its competing phases and elements may have used any of our builds. Put on one zero, their energies agreed within 0.13 meV per atom in nine of ten, but about one magnetic run in fifty ended in another state."}, "notes": ["A learned potential took the relaxation's first steps, and DFT finished it. No distortion of lower symmetry was looked for, except any that an order of spins or orbitals brings, so the crystal may be unstable against one.", "The hull is built from a list of measured and predicted phases of these elements, in the same method. Most of those were relaxed by a learned potential and then loosely by DFT, which in a few left the potential's cell as it was.", "In our tests the cohesive energies of 22 transition metals missed by 0.4 eV per atom on average, and a compound carries its elements' errors in proportion.", "The states at the Fermi level are averaged over about 0.1 eV.", "Our list of phases has no other structure of this formula, so none was compared."], "values": {"formation_energy_eV_per_atom": -0.634, "energy_above_hull_meV_per_atom": 30, "cohesive_energy_eV_per_atom": 4.38, "band_gap_eV": 0.0, "states_at_fermi_level_per_eV_per_atom": 0.28, "unenhanced_sommerfeld_coefficient_mJ_per_K2_per_mol_of_atoms": 0.67, "density_g_per_cm3": 4.95, "volume_Å3_per_atom": 17.75, "magnetic_order": "none", "dimensions_of_bonding": 3, "is_polar": false, "nearest_neighbours_Å": {"Rh–Al": 2.52, "In–Al": 2.98, "Sc–Al": 2.98}, "neighbours": {"Sc": "8 Al at 2.98 Å, 4 In at 3.02 Å and 2 Rh at 3.41 Å", "Rh": "8 Al at 2.52 Å and 2 Sc at 3.41 Å", "In": "8 Al at 2.98 Å and 4 Sc at 3.02 Å [cuboctahedron]", "Al": "2 Rh at 2.52 Å, 5 Al (1 at 2.67 and 4 at 3.02 Å), 2 Sc at 2.98 Å and 2 In at 2.98 Å"}, "lowest_mixture_of_other_formulas": [{"formula": "Sc2Rh3Al9", "space_group": "C2/c", "share_of_atoms": 0.667, "formation_energy_eV_per_atom": -0.859, "structure_is_from": "Alexandria"}, {"formula": "ScAl3", "space_group": "Pm-3m", "share_of_atoms": 0.191, "formation_energy_eV_per_atom": -0.481, "structure_is_from": "the Materials Project"}, {"formula": "In", "share_of_atoms": 0.143}], "energy_above_that_mixture_meV_per_atom": 30}, "structure": {"cell": {"a": 4.271, "c": 6.812}, "sites": [["Sc", "1a", 0, 0, 0], ["Rh", "1b", 0, 0, 0.5], ["In", "1c", 0.5, 0.5, 0], ["Al", "4i", 0, 0.5, 0.3042]], "relaxed_in": "r²SCAN", "before_relaxation": {"source": "a calculated one from the Open Quantum Materials Database", "space_group": "P4/mmm", "cell": {"a": 4.292, "c": 6.857}, "sites": [["Sc", "1a", 0, 0, 0], ["Rh", "1b", 0, 0, 0.5], ["In", "1c", 0.5, 0.5, 0], ["Al", "4i", 0, 0.5, 0.3036]]}}, "notes_on_the_results": {"notes": ["The formation energy is relative to hcp Sc (ferromagnetic in r²SCAN, unlike the real metal; the moments lower that metal by about 40 meV per Sc atom), fcc Rh, tetragonal In and fcc Al.", "No lower state came from starting with parallel or opposed spins."]}, "run_times": {"relaxation_and_ground_state": ["The learned potential PET-MAD, first guess at the structure, which DFT may not use (7 atoms): 15 s on 4 vCPUs (Intel Xeon).", "r²SCAN single point, 9 runs: from 6 s (7 atoms, 256 k-points, light settings) to 21 s (14 atoms, 128 k-points, spin-polarised, light settings) on 4 vCPUs (AMD EPYC), summing to 1.7 min.", "r²SCAN relaxation (7 atoms, 294 k-points, 4 steps): 10 s on 4 vCPUs (AMD EPYC).", "r²SCAN relaxation (7 atoms, 640 k-points, 4 steps): 7 s on 16 vCPUs (AMD EPYC).", "r²SCAN single point with band energies (7 atoms, 384 k-points, bands at 179 k-points): 12 s on 4 vCPUs (AMD EPYC).", "Together these used 11 vCPU-minutes."]}}